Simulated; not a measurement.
{"title": "an adsorbed AuF₂ taking F from the terrace, and leaving as AuF₃, on Au(111) with 9 F on the cell's terrace", "sort": "a metal adatom's uptake of a ligand, and its desorption", "process": "chemical etching, by neutral molecules or atoms in a vacuum, with no ions, light or solvent", "equation": "*AuF₂ + *F → AuF₃(g)", "notation": "A star marks an atom or group that is bound to the metal, and (g) one molecule in the gas. The adatom is written with every ligand that touches it, whether or not that also touches the terrace.", "surface": "Au(111), with one Au adatom as *AuF₂, and 9 further F on the terrace in each cell (7.7 per nm²). A learned potential relaxed 240 arrangements, and DFT 3 of the lowest that have just those ligands on the adatom, a further F near it and a whole terrace. The lowest that kept those ligands and the terrace in DFT began the search for paths. But the energies count from a form that r²SCAN+rVV10 puts about 0.07 eV lower. It came from a later check, which compared the minima that DFT had already met with any new ones that a learned potential proposed and DFT relaxed, with the further F at any distance. Another may be lower still.", "series": [{"series": "A metal's adatom takes a ligand from the terrace and desorbs (the element that it takes: F; the atoms of that element that it already has: 2; its other ligands, which are O atoms: 0; the atoms of that element on the cell's terrace: 9)", "what_changes": "the metal and its face", "here": "Au on Au(111)"}, {"series": "A metal's adatom takes a ligand from the terrace and desorbs (the metal and its face: Au on Au(111); the element that it takes: F; its other ligands, which are O atoms: 0; the atoms of that element on the cell's terrace: 9)", "what_changes": "the atoms of that element that it already has", "here": 2}, {"series": "A metal's adatom takes a ligand from the terrace and desorbs (the metal and its face: Au on Au(111); the element that it takes: F; the atoms of that element that it already has: 2; its other ligands, which are O atoms: 0)", "what_changes": "the atoms of that element on the cell's terrace", "here": 9}], "method": {"slab": "The slab was cut from the bulk crystal, with 4 atomic layers. The lowest 2 are held at the bulk's places. For this record DFT relaxed all but the 32 held atoms of the slab's 76 (Au₆₅F₁₁), in a periodic cell of 11.60 by 11.60 Å at 120° (1.16 nm²) that is 25 Å high.", "dft": "Plane-wave PAW DFT, with a cutoff of 570 eV (around which the plane waves fade out), a 4×4 mesh of k-points shifted from Γ by 0.5 and 0.5 of a step, Gaussian smearing of 0.2 eV and a dipole correction. Each gas is one molecule in a box, at the same cutoff. Structures were converged on r²SCAN+rVV10's own forces, to 0.03 eV/Å unless a doubt says otherwise, by our optimiser, in which a learned potential only chooses the next point. Each energy is then a single point with a search for lower electronic states, magnetic ones included. The values in rev-vdW-DF2 and RPBE are such single points on r²SCAN+rVV10's structures, and not those methods' own minima or saddles. RPBE has no dispersion term, so can put a state that dispersion binds, as it does a large adsorbed molecule, far too high.", "search": "Paths were searched with the potential PET-MAD (PET-MAD-S 1.6, learned from r²SCAN without spin), with D3(BJ) added. From 8 choices of reacting atoms it relaxed 447 poses with the bonds half made, tried to climb from 58 of them to saddles, and drove the bonds from 40 other starts, and found 40 paths, repeats included. The choices were of these sorts: with F pulled along the terrace; with F pulled off the terrace. 3 of the lowest paths were then tried in DFT. The record gives the lowest, preferring those without side reactions. Each saddle has a negative curvature in DFT, and was followed down on both sides. A lower path, or another reaction altogether, may exist. Beside those counts, a second search from 64 new starts, with another learned potential, offered DFT no further path. A further search with the first potential set a terrace's F down all around the group, and pulled it in from 8 places where it came to rest. That gave no path, or none that looked clearly better, for DFT to follow. The path leaves out a move of over 1 Å on the terrace. So a learned potential tried 271 hops, turns and uptakes, in search of a whole route, with any minima that the terrace's symmetry or an exchange of like atoms relates taken as one. DFT sized 1 route, by a few steps of relaxation at new minima, and across the proposed modes of new saddles.", "zero_point_terms": "They are harmonic, from the vibrations of 7 atoms at and around the reacting bonds, with all the others held.", "warnings": "The optimiser's points go through the program's interface for dynamics, which can warn of a trajectory's energy whenever the search jumps to an unrelated structure. A real change of electronic state at a given structure shows against its single point, and is then listed as a doubt."}, "known_errors": ["This sort of step hasn't been checked against measurements. In a related check of 14 measured bonds of H, O, Cl and I atoms to metals, r²SCAN+rVV10 overbound by a mean 12% (28% in the four with a halogen), where RPBE erred by 5%.", "In 25 such steps whose site and path were searched again, from other seeds and harder, the barrier moved by a mean 0.09 eV (16%). It fell by 0.1 to 0.2 eV in four, and rose by 0.1 to 0.5 eV in six. ", "Energies are electronic ones, extrapolated to no smearing, with no zero-point, thermal or entropy terms and no spin–orbit coupling. They hold for this slab and coverage, and the slab's size wasn't varied for this case.", "The adatom stands for one that a step edge, an ion or earlier etching has supplied, and the cost of making it isn't included. Real metals often etch through a thicker reacted layer, or as dimers and trimers, which weren't calculated."], "doubts": ["The slab lacks the real face's herringbone reconstruction.", "Some of these results are doubtful; see the notes after them."], "reacting_bonds": {"mechanism_searched": "The adatom binds one more F, which may also stay bound to the terrace. The path ends at the adsorbed AuF₃, if that has a minimum, and the desorption is then given only as an energy.", "bonds_to_form": ["Au65–F72"], "bonds_free_to_break_or_stay": ["Au57–F72"]}, "outcome": "One saddle was found on the path. The step's largest rise is from the surface before the step to the products apart. The barrier counts from before a move of 2.6 Å to the path's start, whose own saddle wasn't located. At the path's end the new ligand is clear of the terrace.", "values": [{"quantity": "barrier", "definition": "The energy of the saddle less that of the surface before the step. The path itself starts 0.12 eV above the latter, and no saddle between those two was converged.", "eV": {"r²SCAN+rVV10": 0.76, "rev-vdW-DF2": 0.66, "RPBE": 0.5}, "agreement": "The slab's 2 methods with dispersion span 0.10 eV, or 13% of r²SCAN+rVV10's value.", "zero_point_term_to_add_eV": {"r²SCAN+rVV10": 0.0}}, {"quantity": "reverse barrier", "definition": "The energy of the saddle less that of the path's end.", "eV": {"r²SCAN+rVV10": 0.35, "rev-vdW-DF2": 0.37, "RPBE": 0.52}, "agreement": "The slab's 2 methods with dispersion span 0.02 eV, or 6% of r²SCAN+rVV10's value.", "zero_point_term_to_add_eV": {"r²SCAN+rVV10": -0.01}}, {"quantity": "largest rise", "definition": "Each method's own largest rise from one state to a later one, between the reactants and the products, among the states that it calculated. In r²SCAN+rVV10 it's from the surface before the step to the products apart.", "eV": {"r²SCAN+rVV10": 2.42, "rev-vdW-DF2": 1.78, "RPBE": 0.5}, "agreement": "The slab's 2 methods with dispersion span 0.64 eV, or 26% of r²SCAN+rVV10's value.", "zero_point_term_to_add_eV": {"r²SCAN+rVV10": -0.02}}, {"quantity": "reaction energy", "definition": "The energy of the products apart less that of the surface before the step. It's negative where the step releases energy. The surface after is the lowest of 3 relaxed forms.", "eV": {"r²SCAN+rVV10": 2.42, "rev-vdW-DF2": 1.78, "RPBE": 0.2}, "agreement": "The slab's 2 methods with dispersion agree on the sign, and span 0.64 eV, or 26% of r²SCAN+rVV10's value. RPBE, without dispersion, has the same sign as r²SCAN+rVV10.", "zero_point_term_to_add_eV": {"r²SCAN+rVV10": -0.02}}, {"quantity": "reaction energy before anything leaves", "definition": "The energy of the path's end less that of the surface before the step. The path's end may not be the adsorbed product's lowest form.", "eV": {"r²SCAN+rVV10": 0.42, "rev-vdW-DF2": 0.3, "RPBE": -0.02}, "agreement": "The slab's 2 methods with dispersion agree on the sign, and span 0.12 eV, or 29% of r²SCAN+rVV10's value.", "zero_point_term_to_add_eV": {"r²SCAN+rVV10": 0.01}}, {"quantity": "desorption energy of what leaves", "definition": "The energy of the products apart less that of the path's end. It includes the surface's relaxation afterwards, and no barrier to it was searched for. The path's end may not be the adsorbed product's lowest form.", "eV": {"r²SCAN+rVV10": 2.0, "rev-vdW-DF2": 1.49, "RPBE": 0.22}, "agreement": "The slab's 2 methods with dispersion agree on the sign, and span 0.51 eV, or 26% of r²SCAN+rVV10's value. RPBE, without dispersion, has the same sign as r²SCAN+rVV10.", "zero_point_term_to_add_eV": {"r²SCAN+rVV10": -0.02}}, {"quantity": "reaction energy to the lowest adsorbed product found", "definition": "The energy of the lowest adsorbed product of a separate search, to which no path was calculated, less that of the surface before the step. In it the adatom is on 2 terrace atoms, and has F at 1.93 Å (clear of the terrace), F at 1.95 Å (on 1 terrace atom) and F at 1.95 Å (on 1 terrace atom).", "eV": {"r²SCAN+rVV10": 0.22, "rev-vdW-DF2": 0.07}}, {"quantity": "desorption energy from the lowest adsorbed product found", "definition": "The energy of the products apart less that of this adsorbed product. No barrier to it was searched for.", "eV": {"r²SCAN+rVV10": 2.19, "rev-vdW-DF2": 1.71, "RPBE": 0.48}, "agreement": "The slab's 2 methods with dispersion agree on the sign, and span 0.48 eV, or 22% of r²SCAN+rVV10's value. RPBE, without dispersion, has the same sign as r²SCAN+rVV10."}], "rate_constants": {"about": "log₁₀ of rates in s⁻¹ over one saddle at one site, by harmonic transition-state theory. Each takes its method's energies, and r²SCAN+rVV10's quantum vibrations of the atoms that the zero-point terms cover, with those under 50 cm⁻¹ raised to that. The spread is that of the methods with dispersion. It isn't the whole error, since tunnelling, other paths, anharmonic motion and the other atoms' entropy are left out. None is given where a barrier is too low for the theory, or from a molecule that the method binds by under 3kT. They haven't been checked against measurements, and aren't rates of growth or etching.", "tables": [{"of": "From the surface before the step over the saddle. The products lie above this saddle, so the whole step can be far slower.", "rates": [{"celsius": 25, "log10_per_second": {"r²SCAN+rVV10": -0.2, "rev-vdW-DF2": 1.4, "RPBE": 4.3}, "spread_in_decades": 1.6}, {"celsius": 250, "log10_per_second": {"r²SCAN+rVV10": 5.3, "rev-vdW-DF2": 6.3, "RPBE": 7.9}, "spread_in_decades": 1.0}, {"celsius": 600, "log10_per_second": {"r²SCAN+rVV10": 8.3, "rev-vdW-DF2": 8.9, "RPBE": 9.8}, "spread_in_decades": 0.6}]}, {"of": "Backwards from the path's end over the saddle.", "rates": [{"celsius": 25, "log10_per_second": {"r²SCAN+rVV10": 6.4, "rev-vdW-DF2": 6.1, "RPBE": 3.6}, "spread_in_decades": 0.3}, {"celsius": 250, "log10_per_second": {"r²SCAN+rVV10": 8.9, "rev-vdW-DF2": 8.7, "RPBE": 7.3}, "spread_in_decades": 0.2}, {"celsius": 600, "log10_per_second": {"r²SCAN+rVV10": 10.2, "rev-vdW-DF2": 10.1, "RPBE": null}, "spread_in_decades": 0.1}]}]}, "notes": ["In the surface after the step the other adsorbed F atoms are in the lowest arrangement that was relaxed for this record, so the energies to the gas include their rearranging."], "states": {"about": "All of these are r²SCAN+rVV10's, unless a key names another method. An atom's number is its place in the cell, and a bonded neighbour is any atom within about 1.3 times the sum of the covalent radii, which at a saddle can be a mere contact. Energies count from the surface before the step, with any arriving gas far away. An imaginary wavenumber is from DFT's curvature along a direction that the optimiser's model gave, so its size is a lower limit. Atoms' moments are Hirshfeld's. Where a molecule has no bound empty level, its LUMO is a state of its box. A d band's centre is taken from 10 eV below the Fermi level to 5 eV above. The dipole is the whole cell's, and is positive where its positive end is on top.", "in_order": [{"state": "the surface before the step", "is": "a minimum", "energy_eV": 0.0, "lengths_Å": {"Au65–F72": 4.74, "Au57–F72": 2.3}, "bonded_neighbours_Å": {"Au57": "F73 2.29, F72 2.30, 9 Au at 2.77 to 3.04", "Au65": "F66 1.97, F67 1.97, Au52 2.76, Au56 2.77", "F72": "Au61 2.29, Au57 2.30, Au60 2.30"}, "bader_charges_e": {"Au57": 0.34, "Au65": 0.78, "F72": -0.59}, "work_function_eV": 7.7, "d_band_centres_from_the_fermi_level_eV": {"Au57": -3.4, "Au65": -2.71}, "dipole_e_Å": -1.59}, {"state": "the path's start", "is": "a minimum", "energy_eV": 0.12, "lengths_Å": {"Au65–F72": 3.37, "Au57–F72": 2.22}, "other_bonds_since_the_reactants": "Au51–F70, Au53–Au65, Au57–Au65, Au60–F75, Au63–F73 and Au64–F75 formed, and Au51–F66, Au52–Au65, Au53–F67, Au54–F75, Au55–F75, Au57–F73, Au58–F73 and Au62–F70 parted"}, {"state": "the saddle", "is": "a saddle", "energy_eV": 0.76, "lengths_Å": {"Au65–F72": 2.04, "Au57–F72": 3.03}, "angles_deg": {"Au57–F72–Au65": 63}, "imaginary_wavenumber_per_cm": 90, "bonded_neighbours_Å": {"Au57": "10 Au at 2.74 to 2.90", "Au65": "F67 1.94, F66 1.95, F72 2.04, Au53 2.67, Au57 2.78", "F72": "Au65 2.04"}, "bader_charges_e": {"Au57": 0.12, "Au65": 1.07, "F72": -0.53}, "moments_muB": {"cell": 0.49, "Au57": 0.0, "Au65": 0.21, "F72": 0.2}, "work_function_eV": 7.9, "dipole_e_Å": -1.71, "other_bonds_since_the_reactants": "Au51–F70, Au53–Au65, Au60–F75, Au63–F73 and Au64–F75 formed, and Au51–F66, Au52–Au65, Au53–F67, Au54–F75, Au55–F75, Au57–F73, Au58–F73, Au60–F72 and 2 more parted"}, {"state": "the path's end", "is": "a minimum", "energy_eV": 0.42, "lengths_Å": {"Au65–F72": 1.93, "Au57–F72": 4.46}, "bonded_neighbours_Å": {"Au57": "10 Au at 2.76 to 2.91", "Au65": "F72 1.93, F67 1.93, F66 1.95, Au53 2.70, Au57 2.76", "F72": "Au65 1.93"}, "bader_charges_e": {"Au57": 0.08, "Au65": 1.15, "F72": -0.48}, "work_function_eV": 8.32, "dipole_e_Å": -1.99, "other_bonds_since_the_reactants": "Au51–F70, Au53–Au65, Au57–Au65, Au60–F75, Au63–F73 and Au64–F75 formed, and Au51–F66, Au52–Au65, Au53–F67, Au54–F75, Au55–F75, Au57–F73, Au58–F73, Au60–F72 and 2 more parted"}, {"state": "the surface after the step", "is": "a minimum", "bonded_neighbours_Å": {"Au57": "F76 2.22, 9 Au at 2.75 to 3.06"}, "bader_charges_e": {"Au57": 0.27}, "work_function_eV": 7.49, "dipole_e_Å": -1.44}, {"state": "the leaving gas", "is": "a molecule of AuF₃", "lengths_Å": {"Au65–F72": 1.87}, "bonded_neighbours_Å": {"Au65": "F72 1.87, F66 1.90, F67 1.90", "F72": "Au65 1.87"}, "bader_charges_e": {"Au65": 1.47, "F72": -0.4}, "homo_lumo_gap_eV": {"r²SCAN+rVV10": 1.35}}]}, "structures": {"about": "Positions in Å of the reacting groups and the atoms that hold them, with the vacuum along +z. The minima and saddles are r²SCAN+rVV10's. The slab is periodic in its plane, so two bonded atoms may be printed a cell apart.", "the path's start": "Au53 2.87 6.79 12.98; Au57 5.66 6.71 13.08; Au61 8.71 6.76 13.04; Au65 3.88 6.41 15.42; F66 3.16 4.59 15.34; F67 4.57 8.24 15.46; F72 7.17 6.44 14.68", "the saddle": "Au53 2.89 6.77 13.16; Au57 5.78 6.68 12.97; Au61 8.57 6.71 13.10; Au65 4.38 6.48 15.36; F66 3.71 4.65 15.35; F67 4.97 8.33 15.41; F72 6.27 5.90 15.85", "the path's end": "Au53 2.93 6.77 13.10; Au57 5.73 6.67 13.09; Au61 8.54 6.72 13.09; Au65 4.28 6.53 15.42; F66 3.38 4.80 15.36; F67 5.17 8.24 15.49; F72 4.43 6.38 17.34"}, "notes_on_the_results": {"doubts": ["By the path's end, Au64–F75 formed, and Au54–F75 and Au55–F75 parted too. The equation doesn't show that, and the energies include it.", "DFT also followed a path whose top lies 0.43 eV lower. It was passed over for a side reaction or for its product, so there may be an easier way.", "The single point of the saddle has a force of 0.18 eV/Å, where the run that made its structure had 0.03. That run had no spin, and the single point has moments."]}, "run_times": ["search for an adatom's site with the learned potential PET-MAD and D3(BJ), 2 runs (76 atoms): 404 to 813 s each on 16 vCPUs (AMD EPYC, Intel Xeon).", "r²SCAN+rVV10 relaxation, with the learned potential PET-MAD choosing the steps, 6 runs (72 to 76 atoms): 269 to 804 s each on 16 vCPUs (AMD EPYC, Intel Xeon).", "r²SCAN+rVV10 single point, with a search for lower electronic states, 6 runs (72 to 76 atoms): 727 to 1,288 s each on 16 vCPUs (AMD EPYC, Intel Xeon, Intel Xeon 6975P-C).", "r²SCAN+rVV10 relaxations of a molecule in the DFT code, from several shapes and spins (4 atoms): 3,473 s on 8 vCPUs (Intel Xeon).", "starts for a second search with the learned potential PET-MAD and D3(BJ), 2 runs (76 atoms): 254 to 297 s each on 8 vCPUs (AMD EPYC).", "searches for saddles and their ends with a learned potential, and not DFT, 7 runs (76 atoms): 26 to 114 s each on one shared H100.", "single points on a second search's paths with the learned potential PET-MAD and D3(BJ), 2 runs (76 atoms): 77 to 89 s each on 4 vCPUs (AMD EPYC).", "search for the step's paths with the learned potential PET-MAD and D3(BJ), 2 runs (76 atoms): 1,633 to 3,727 s each on 16 vCPUs (AMD EPYC, Intel Xeon).", "r²SCAN+rVV10 relaxation, with the learned potential PET-MAD choosing the steps, 5 runs (76 atoms): 239 to 444 s each on 32 vCPUs (AMD EPYC, Intel Xeon).", "r²SCAN+rVV10 single point, with a search for lower electronic states, 8 runs (76 atoms): 451 to 1,969 s each on 32 vCPUs (AMD EPYC, AMD EPYC 9755, Intel Xeon).", "r²SCAN+rVV10 search for saddles and their ends in the DFT code, with the learned potential PET-MAD choosing the steps (76 atoms): 8,852 s on 32 vCPUs (Intel Xeon).", "relaxations with the learned potential PET-MAD and D3(BJ) (72 atoms): 762 s on 8 vCPUs (AMD EPYC).", "r²SCAN+rVV10 relaxation of a molecule in the DFT code, with the learned potential PET-MAD choosing the steps, 2 runs (4 atoms): 30 to 53 s each on 8 vCPUs (Intel Xeon).", "r²SCAN+rVV10 single point of a molecule in the DFT code, with a search for lower electronic states, 2 runs (4 atoms): 47 to 92 s each on 8 vCPUs (Intel Xeon).", "rev-vdW-DF2 single point of a molecule in the DFT code, with a search for lower electronic states (4 atoms): 69 s on 8 vCPUs (Intel Xeon).", "RPBE single point of a molecule in the DFT code, with a search for lower electronic states (4 atoms): 28 s on 8 vCPUs (Intel Xeon).", "rev-vdW-DF2 single point, with a search for lower electronic states, 2 runs (76 atoms): 241 to 485 s each on 32 vCPUs (AMD EPYC).", "RPBE single point, with a search for lower electronic states, 2 runs (76 atoms): 229 to 266 s each on 32 vCPUs (AMD EPYC).", "rev-vdW-DF2 single points on 3 structures in the DFT code, with a search for lower electronic states (76 atoms): 1,599 s on 32 vCPUs (AMD EPYC 9755).", "RPBE single points on 3 structures in the DFT code, with a search for lower electronic states (76 atoms): 1,227 s on 32 vCPUs (Intel Xeon).", "r²SCAN+rVV10 force constants by finite differences in the DFT code (72 atoms): 1,808 s on 16 vCPUs (Intel Xeon).", "r²SCAN+rVV10 force constants by finite differences in the DFT code, 3 runs (76 atoms): 1,591 to 3,667 s each on 32 vCPUs (AMD EPYC, AMD EPYC 9755).", "r²SCAN+rVV10 force constants by finite differences in the DFT code (4 atoms): 71 s on 8 vCPUs (AMD EPYC).", "search for paths from an adatom's other sides with the learned potential PET-MAD and D3(BJ) (76 atoms): 2,104 s on 16 vCPUs (AMD EPYC).", "relaxations with a learned potential, and not DFT (76 atoms): 1 s on one shared H100.", "r²SCAN+rVV10 rough relaxation of a proposed saddle across its mode in the DFT code, with the learned potential PET-MAD choosing the steps, 3 runs (76 atoms): 160 to 185 s each on 32 vCPUs (AMD EPYC 9755).", "r²SCAN+rVV10 rough relaxation of a proposed minimum in the DFT code, with the learned potential PET-MAD choosing the steps, 2 runs (76 atoms): 190 to 200 s each on 32 vCPUs (AMD EPYC 9755)."]}